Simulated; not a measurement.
{"property": "how strain changes a hop's barrier", "host": "zinc-blende ZnS", "formula": "ZnS", "defect": "an interstitial Pt", "symbol": "Pt_i", "method": "Plane-wave PAW DFT, in a supercell of 256 sites with one k-point away from Γ, Gaussian smearing of 0.01 eV and no symmetry, at 0 K and without vibrations, dispersion or spin–orbit coupling. The starts are the lowest form and the highest saddle of the lowest path for long-range travel that a search with elastic bands had found in r²SCAN, without strain and with an older build. r²SCAN relaxed the atoms to 0.005 eV/Å without strain, and to 0.01 at each strain of the series. The saddle, to twice those forces, came from a minimum-mode search that tested its curvature and order once but not its ends, and was mostly followed by relaxations across that mode and our own Newton steps along it. HSE06 and PBEsol each moved the atoms again, without strain. Each method has its own lattice and elastic constants, and its cutoff's middle is 570 eV in r²SCAN, 390 eV in HSE06 and 390 eV in PBEsol. Each relaxed cell was searched for lower electronic states. A strained one starts from the unstrained structure and magnetic order, so another form may come lower under strain. Dipoles come from the stress less the perfect supercell's, averaged over the defect's own symmetry.", "known_error": "This kind missed its check against measurements. The main methods missed five measured migration volumes, all small, by 93% of their mean size on average. Only one was in a host with a gap, germanium, where r²SCAN has the right sign but over twice the size. No saddle's anisotropy was checked. A migration volume can depend on the supercell's size, mostly in oxides and Ge. In r²SCAN a larger supercell changed 13 of 77 migration volumes by over 10% and 0.5 Å³, with a median of 19% among those. Ten of them were among the 32 in oxides, and two among the five in Ge.", "definitions": "Strain and stress are positive in tension. The conventional cell's a lies along x and its b in the plane of x and y, and tensors are listed as xx, yy, zz, yz, xz and xy. The elastic dipole is minus the formation energy's slope in the strain, with the atoms' chemical potentials fixed. The relaxation volume is that energy's slope in the pressure, where 1 Å³ is 6.24 meV/GPa. It's the crystal's change of volume at a fixed number of sites. An atom's listed neighbours are only its nearest, and may leave out bonds that are over about a tenth longer. The barrier is the saddle's energy over the lowest form's, which needn't lie beside it, and leaves out the defect's formation. The migration dipole is the saddle's less the mean over the lowest form's orientations, and a positive migration volume means that pressure raises the barrier. Under biaxial strain the crystal is a film on the named plane with a free face, and under uniaxial stress a bar along the named direction with free sides, both by linear elasticity. Slopes are for the printed orientation under each equivalent plane or direction. The series takes at each sign the one that lowers the energy most, as if the defect could turn, and does so for the form and the saddle separately, so it gives the easiest copy of this hop, which needn't be enough for long-range travel. The barrier's slopes hold only while a strain splits the lowest form's orientations by less than kT.", "notes": ["This charge needn't be the stable one at a given Fermi level."], "host_crystal": {"space_group": "F-43m", "a_b_c_Å": {"r²SCAN": [5.39, 5.39, 5.39], "HSE06": [5.425, 5.425, 5.425], "PBEsol": [5.357, 5.357, 5.357]}, "volume_per_atom_Å3": {"r²SCAN": 19.58, "HSE06": 19.96, "PBEsol": 19.21}, "bulk_modulus_GPa": {"r²SCAN": 79, "HSE06": 75, "PBEsol": 79}, "elastic_constants_in_r²SCAN_GPa": {"C11": 107, "C12": 64, "C44": 50}, "band_gap_eV": {"r²SCAN": 2.71, "HSE06": 3.28, "PBEsol": 2.09}, "gap_under_pressure_meV_per_GPa": {"r²SCAN": 58.5, "HSE06": 63.2, "PBEsol": 54.6}}, "lowest_form": {"charge": 0, "net_spin_μB": 0, "structure_in_r²SCAN": {"point_group_within_0.04_Å": "m", "in_words": "One Pt lies between the sites, with 2 S at 2.27 Å and 1 Zn at 2.33 Å. One Zn has 2 S at 2.23 Å and 1 Pt at 2.33 Å, and lies 0.72 Å from a site of Zn, which in the perfect crystal has 4 neighbours at a mean 2.33 Å. The host's other largest moves are S by 0.44 Å and S by 0.44 Å.", "nearest_atoms_Å": ["Zn 0.01 0.01 1.17", "Pt -0.01 -0.01 -1.17", "S -1.44 -1.44 2.03", "S 1.46 1.46 2.03", "S 1.62 -1.60 -1.14", "S -1.60 1.62 -1.14"]}, "Bader_charges_and_volumes_in_r²SCAN": "Pt -0.30 e and 23.5 Å³; Zn +0.88 e and 14.7 Å³; the perfect host's S -0.97 e and 26.1 Å³; the perfect host's Zn +0.97 e and 13.1 Å³", "elastic_dipole_eV": {"r²SCAN": [9.4, 9.4, 15.1, 0.0, 0.0, -0.1], "HSE06": [9.0, 9.0, 14.4, 0.0, 0.0, -0.1], "PBEsol": [8.8, 8.8, 13.9, 0.0, 0.0, 0.4]}, "relaxation_volume_Å3": {"r²SCAN": 23.0, "HSE06": 23.0, "PBEsol": 21.4}}, "saddle": {"charge": 0, "net_spin_μB": 0, "structure_in_r²SCAN": {"point_group_within_0.04_Å": "m", "in_words": "One Pt lies between the sites, with 1 S at 2.28 Å, 1 Zn at 2.34 Å, 1 Zn at 2.57 Å, 2 S at 2.67 Å and 2 Zn at 2.75 Å. One Zn has 1 S at 2.17 Å, 1 Pt at 2.34 Å and 2 S at 2.43 Å, and lies 0.75 Å from a site of Zn, which in the perfect crystal has 4 neighbours at a mean 2.33 Å. The host's other largest moves are S by 0.39 Å and S by 0.36 Å.", "nearest_atoms_Å": ["Zn 0.26 -0.81 -0.81", "Pt -0.26 0.81 0.81", "S 1.86 -1.85 -1.85", "S 1.91 1.30 1.30", "S -1.06 1.01 -1.74", "S -1.06 -1.74 1.01", "Zn 0.33 2.58 2.58", "Zn -2.28 2.38 -0.19", "Zn -2.28 -0.19 2.38"]}, "Bader_charges_and_volumes_in_r²SCAN": "Pt -0.29 e and 21.4 Å³; Zn +0.90 e and 14.0 Å³", "elastic_dipole_eV": {"r²SCAN": [8.7, 10.0, 10.0, 4.8, 0.1, 0.1], "HSE06": [8.2, 9.2, 9.2, 4.5, 0.0, 0.0], "PBEsol": [8.4, 9.3, 9.3, 4.4, -0.2, -0.2]}, "relaxation_volume_Å3": {"r²SCAN": 19.4, "HSE06": 19.0, "PBEsol": 18.3}}, "hop": {"largest_moves_between_its_ends": "Pt by (0.0, 1.5, -1.5) Å and Zn by (0.0, -0.7, 0.7) Å", "barrier_eV": {"r²SCAN": 1.07, "HSE06": 1.09, "PBEsol": 0.89}, "migration_dipole_eV": {"r²SCAN": [-2.6, -1.3, -1.3, 4.8, 0.1, 0.1], "HSE06": [-2.6, -1.6, -1.6, 4.5, 0.0, 0.0], "PBEsol": [-2.1, -1.2, -1.2, 4.4, -0.2, -0.2]}, "migration_volume_Å3": {"r²SCAN": -3.6, "HSE06": -4.0, "PBEsol": -3.1}, "slopes_of_the_barrier": {"meV_per_%_of_biaxial_strain": {"(0 0 1), (0 1 0)": {"r²SCAN": 24, "HSE06": 23, "PBEsol": 19}, "(1 0 0)": {"r²SCAN": -5, "HSE06": 1, "PBEsol": -1}}, "meV_per_%_of_strain_under_uniaxial_stress": {"[1 1 0], [1 0 1]": {"r²SCAN": 11, "HSE06": 12, "PBEsol": 12}, "[1 -1 0], [1 0 -1]": {"r²SCAN": 13, "HSE06": 12, "PBEsol": 7}, "[0 1 1]": {"r²SCAN": -49, "HSE06": -44, "PBEsol": -44}, "[0 1 -1]": {"r²SCAN": 44, "HSE06": 45, "PBEsol": 42}}}, "classical_rates_with_an_assumed_prefactor_of_1e13_per_s": {"at_400_°C": {"log10_of_hops_per_s": {"r²SCAN": 5.0, "HSE06": 4.8, "PBEsol": 6.4}, "factor_at_1_GPa_of_pressure": {"r²SCAN": 1.5, "HSE06": 1.5, "PBEsol": 1.4}, "range_of_the_methods_in_decades": 1.5}}}, "agreement_of_the_methods": "Each of the defect's volumes and slopes has 3 methods. Of the 8 that aren't close to zero, they agree on every sign, and their range is a median 9% of the largest size.", "series_in_r²SCAN": {"hydrostatic_pressure": {"volume_change_%": [-1.5, 0.0, 1.5], "pressure_GPa": [1.22, 0.0, -1.14], "lowest_form": {"change_in_formation_energy_meV": [172, 0, -166], "mean_distance_from_Pt_to_its_2_nearest_S_Å": [2.274, 2.275, 2.277]}, "saddle": {"change_in_formation_energy_meV": [146, 0, -140], "mean_distance_from_Pt_to_its_1_nearest_S_Å": [2.277, 2.278, 2.28]}, "barrier_eV": [1.046, 1.072, 1.098]}, "biaxial_strain_on_(0 0 1)_unless_another_is_named": {"strain_%": [-2.0, -1.0, 0.0, 1.0, 2.0], "stress_GPa": [-2.03, -0.98, 0.0, 0.92, 1.78], "volume_change_per_unit_strain": 0.8, "lowest_form": {"plane": ["(0 0 1)", "(0 0 1)", null, "(0 1 0)", "(0 1 0)"], "change_in_formation_energy_meV": [18, 8, 0, -136, -276], "mean_distance_from_Pt_to_its_2_nearest_S_Å": [2.27, 2.272, 2.275, 2.275, 2.276]}, "saddle": {"plane": ["(0 0 1)", "(0 0 1)", null, "(1 0 0)", "(1 0 0)"], "change_in_formation_energy_meV": [128, 66, 0, -99, -204], "mean_distance_from_Pt_to_its_1_nearest_S_Å": [2.272, 2.273, 2.278, 2.271, 2.267]}, "barrier_eV": [1.182, 1.129, 1.072, 1.108, 1.145]}, "uniaxial_stress_along_[1 1 0]_unless_another_is_named": {"strain_%": [-1.0, 0.0, 1.0], "stress_GPa": [-0.99, 0.0, 0.96], "volume_change_per_unit_strain": 0.41, "lowest_form": {"direction": ["[1 1 0]", null, "[1 0 -1]"], "change_in_formation_energy_meV": [2, 0, -71], "mean_distance_from_Pt_to_its_2_nearest_S_Å": [2.276, 2.275, 2.275]}, "saddle": {"direction": ["[0 1 -1]", null, "[0 1 1]"], "change_in_formation_energy_meV": [1, 0, -98], "mean_distance_from_Pt_to_its_1_nearest_S_Å": [2.277, 2.278, 2.271]}, "barrier_eV": [1.07, 1.072, 1.044]}}, "run_times": ["r²SCAN relaxation and search for lower states of the perfect supercell, in the DFT code (256 atoms): 295 s on 32 vCPUs (AMD EPYC).", "r²SCAN relaxation and search for lower states, in the DFT code (257 atoms): 593 s on 32 vCPUs (AMD EPYC 9755).", "r²SCAN relaxations and searches for lower states under strain of the perfect supercell, in the DFT code, 8 runs (256 atoms): 405 to 1,006 s each on 32 vCPUs (AMD EPYC, Intel Xeon).", "r²SCAN relaxations and searches for lower states under strain, in the DFT code (257 atoms): 4,163 s on 32 vCPUs (AMD EPYC 9755).", "r²SCAN saddle search and search for lower states, in the DFT code (257 atoms): 1,827 s on 32 vCPUs (AMD EPYC 9755).", "r²SCAN saddle searches and searches for lower states under strain, in the DFT code (257 atoms): 4,500 s on 32 vCPUs (AMD EPYC 9755).", "HSE06 relaxation and search for lower states of the perfect supercell, in the DFT code (256 atoms): 50 s on one H200.", "HSE06 relaxation and search for lower states, in the DFT code (257 atoms): 66 s on one H100.", "HSE06 saddle search and search for lower states, in the DFT code (257 atoms): 64 s on one H100.", "PBEsol relaxation and search for lower states of the perfect supercell, in the DFT code (256 atoms): 278 s on 16 vCPUs (Intel Xeon).", "PBEsol relaxation and search for lower states, in the DFT code (257 atoms): 741 s on 16 vCPUs (Intel Xeon Platinum 8259CL).", "PBEsol saddle search and search for lower states, in the DFT code (257 atoms): 304 s on 16 vCPUs (Intel Xeon 6975P-C)."]}